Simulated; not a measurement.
{"formula": "CaPdP2O7", "space_group": "Imma", "property": "lattice thermal conductivity", "of": {"temperature_K": 300}, "method": {"name": "the phonons' Boltzmann equation with three-phonon, four-phonon and isotope scattering, and wave-like tunnelling between branches, on forces from r²SCAN", "program": "The DFT code, phono3py 4.13 and FourPhonon 1.3, with our own scripts for the force constants", "known_error": "In our test of r²SCAN near 300 K on 44 crystals that are bonded in three dimensions, it lay typically 13% above single crystals' measured values and 50% above polycrystals', and one in ten was off by a factor of 2."}, "notes": ["The crystal is taken as perfectly ordered, and any mixing of its elements on one kind of site, as in a solid solution, would usually lower the conductivity, and greatly if their masses differ widely.", "The conductivity is a mean over directions, for the perfect lattice as it is at 0 K, whether or not that survives to this temperature.", "The force constants were fitted to the forces in 64 randomly displaced supercells, with Born charges found by perturbation theory with r²SCAN.", "The strongest bonds set the cubic forces' share, which says little of a loosely held atom.", "The carriers' medians are weighted by the heat that each mode carries, and that of the free path needn't be the product of the other two. These medians follow whichever modes still carry the heat, so more scattering can raise them.", "Branches are counted from the lowest at each wavevector.", "The phonons' mesh has 294 wavevectors, and a listed mode's share of the heat is that of all its equivalent wavevectors together. The modes nearest Γ also stand for the longer waves that the mesh misses, so their shares, and those of the lowest frequencies, depend on the mesh.", "Tunnelling between branches is in the conductivity, and is left out of the shares of the heat and of the medians.", "The grains' walls are taken to scatter every phonon. The values by axis within one grain have the bulk crystal's tunnelling.", "An element's sites are numbered in the order in which the structure lists them.", "Wavevectors q are in the reciprocal axes of the conventional cell. After ≡ comes the shortest equivalent one."], "caution": "The crystal's structure or ground state is in some doubt; see the notes after the results.", "values": {"conductivity_W_per_m_K": 3.7, "conductivity_by_axis_W_per_m_K": {"a": 4.2, "b": 3.2, "c": 3.9}, "isotopically_pure_conductivity_W_per_m_K": 3.8, "conductivity_in_100_nm_grains_W_per_m_K": 2.9, "conductivity_by_axis_within_one_100_nm_grain_W_per_m_K": {"a": 3.2, "b": 2.5, "c": 3.0}, "frequency_below_which_heat_is_carried_in_100_nm_grains_cm-1": {"50%": 78, "90%": 239}, "percent_of_heat_by_the_lowest_three_branches_in_100_nm_grains": 52, "lattice_thermal_diffusivity_mm2_per_s": 1.7, "isochoric_heat_capacity_MJ_per_m3_K": 2.18, "heat_carriers": {"median_free_path_nm": 15, "median_speed_km_per_s": 2.6, "median_lifetime_ps": 5.7, "percent_of_heat_capacity_that_carries_half_the_heat": 1.5}, "frequency_below_which_heat_is_carried_cm-1": {"50%": 65, "90%": 202}, "percent_of_heat_by_frequency_cm-1": {"0 to 50": 32, "50 to 100": 39, "100 to 150": 13, "150 to 200": 5, "200 to 250": 3, "250 to 300": 2, "300 to 350": 2, "over 350": 4}, "percent_of_heat_by_branch": {"1": 16, "2": 23, "3": 22, "4": 5, "5": 4, "6": 4, "7 to 66": 25}, "modes_that_carry_the_most_heat": [{"branch": 3, "at": "q = (0, 0, 1/7)", "equivalent_wavevectors": 2, "frequency_cm-1": 47, "speed_km_per_s": 6.8, "lifetime_ps": 24, "percent_of_heat": 4.7}, {"branch": 2, "at": "q = (1/7, 0, 0)", "equivalent_wavevectors": 2, "frequency_cm-1": 24, "speed_km_per_s": 2.9, "lifetime_ps": 90, "percent_of_heat": 4.3}, {"branch": 3, "at": "q = (1/7, 0, 1/7)", "equivalent_wavevectors": 4, "frequency_cm-1": 56, "speed_km_per_s": 4.9, "lifetime_ps": 16, "percent_of_heat": 3.5}, {"branch": 3, "at": "q = (0, 1/3, 0)", "equivalent_wavevectors": 2, "frequency_cm-1": 52, "speed_km_per_s": 5.8, "lifetime_ps": 17, "percent_of_heat": 3.5}, {"branch": 3, "at": "q = (1/7, 0, 0)", "equivalent_wavevectors": 2, "frequency_cm-1": 40, "speed_km_per_s": 4.8, "lifetime_ps": 16, "percent_of_heat": 2.1}, {"branch": 1, "at": "q = (0, 0, 1/7)", "equivalent_wavevectors": 2, "frequency_cm-1": 18, "speed_km_per_s": 2.3, "lifetime_ps": 90, "percent_of_heat": 2.1}, {"branch": 1, "at": "q = (1/7, 1/3, 0)", "equivalent_wavevectors": 4, "frequency_cm-1": 36, "speed_km_per_s": 2.8, "lifetime_ps": 22, "percent_of_heat": 1.8}, {"branch": 2, "at": "q = (0, 1/3, 1/7)", "equivalent_wavevectors": 4, "frequency_cm-1": 40, "speed_km_per_s": 3.4, "lifetime_ps": 16, "percent_of_heat": 1.8}], "heat_capacity_weighted_anharmonic_linewidth_percent_of_frequency": 1.7, "cubic_forces_at_classical_thermal_displacements_percent_of_harmonic": 13, "four_phonon_percent_of_heat_carrying_phonons_scattering": 8, "tunnelling_percent_of_conductivity": 8}, "structure": {"cell": {"a": 5.873, "b": 12.963, "c": 7.26}, "sites": [["Ca", "4a", 0, 0, 0], ["Pd", "4c", 0.25, 0.25, 0.25], ["P", "8h", 0, 0.1398, 0.5616], ["O", "4e", 0, 0.25, 0.6632], ["O", "8h", 0, 0.0574, 0.7031], ["O", "16j", 0.2192, 0.1374, 0.4434]], "relaxed_in": "r²SCAN", "starting_structure": "a calculated one from the Materials Cloud three-dimensional crystals database, as copied in the data set Massive Atomic Diversity"}, "ground_state": {"method": "r²SCAN", "program": "dft", "energy_above_hull_meV_per_atom": 0, "magnetic_order": "none"}, "notes_on_the_results": {"notes": ["The conductivity would be 9% higher without four-phonon scattering, and unchanged in the relaxation-time approximation.", "Our own correction for the longest sound waves, which phono3py's mesh samples poorly, gives 13% of the conductivity.", "Tunnelling isn't calculated again for the mean values without four-phonon scattering, with one isotope of each element and in grains, but is held at 0.30 W/(m K).", "By the fitted force constants, the lowest optical mode at Γ is 61 cm⁻¹, with 46% of its kinetic energy on O (30% on O2 and 15% on O3), 39% on Pd and 12% on Ca; and the lowest mode of the waves that double the cell, at the zone-boundary point q = (0, 0, 1) ≡ (0, 1, 0), is 42 cm⁻¹, with 65% of its kinetic energy on O (32% on O2 and 22% on O3) and 30% on P.", "A separate calculation of its harmonic spectrum, by frozen waves, found no imaginary mode at its own wavevectors.", "The remaining notes are on the crystal's structure and ground state.", "In our tests on compounds of Rh, Ir, Pd, Pt or Au with oxygen or a halogen, so narrow a gap in r²SCAN was typically 45 to 65% narrower than HSE06's, which may itself be too wide."]}, "run_times": {"this_property": ["Drawing of randomly displaced supercells: 2 s on 4 vCPUs (AMD EPYC).", "r²SCAN single point, 68 runs: from 8 s (66 atoms, 6 k-points) to 54 s (110 atoms, 9 k-points) on 16 vCPUs, summing to 26 min.", "r²SCAN DFPT permittivity and Born charges with their ground state (22 atoms, 135 k-points, further k-points of its own for the field's response): 2.7 min on 16 vCPUs (AMD EPYC).", "phono3py and FourPhonon, phonon Boltzmann transport with three-phonon scattering and randomly sampled four-phonon processes, after a fit of force constants to given forces (22 atoms, 294 three-phonon q-points): 3.6 min on 16 vCPUs (AMD EPYC).", "Together these used 8.7 vCPU-hours."]}}